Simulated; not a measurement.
{"formula": "BaCuTeF", "space_group": "P4/nmm", "property": "infrared spectrum", "method": {"name": "r²SCAN, from the harmonic vibrations at Γ and the Born charges", "program": "dft", "known_error": "In our tests of r²SCAN on 200 measured infrared and Raman lines of 41 crystals, half of the frequencies were within 1.6% and nine in ten within 7%, soft ones worst, but no intensity was compared with a measurement."}, "notes": ["By symmetry, the optical modes are 2A1g + 2B1g + 4Eg, seen in Raman spectra alone; and 3A2u + 3Eu, seen in infrared spectra alone.", "The lines are at their harmonic, transverse frequencies, and a negative one is imaginary. Stability away from Γ wasn't calculated. Intensities are areas, averaged over directions and for a mole of the formula as it's written. A relative one has the largest as 100, and is null where symmetry forbids the line. Brackets give the direction of the field that is absorbed. Only the main shares of the kinetic energy are given. A line with no motion named may still stretch bonds.", "The values leave out spin–orbit coupling.", "The remaining notes are on the crystal's structure and ground state.", "r²SCAN puts Cu's and Ag's filled d levels too high, so such a compound's gap is typically 0.6 to 1.1 eV too narrow, and can close.", "With spin–orbit coupling a gap in r²SCAN is usually too narrow, so it needn't be nearer the real one than the gap without."], "caution": "Some of these results are doubtful; see the notes after them.", "values": {"infrared_active_lines": 6, "strongest_line_cm-1": null, "as_calculated_for_the_unstable_structure": {"strongest_line_cm-1": 249, "its_intensity_km_per_mol": 348, "total_intensity_km_per_mol": 896, "highest_polar_longitudinal_frequency_cm-1": 328, "lines": [{"frequency_cm-1": -26, "symmetry": "Eg", "relative_intensity": null, "raman_active": true, "kinetic_energy": "Cu 60%, Te 37%"}, {"frequency_cm-1": 69, "symmetry": "Eu (⊥ c)", "relative_intensity": 2, "raman_active": false, "kinetic_energy": "Ba 43%, Cu 40%"}, {"frequency_cm-1": 71, "symmetry": "A2u (∥ c)", "relative_intensity": 11, "raman_active": false, "kinetic_energy": "Ba 54%, Te 30%"}, {"frequency_cm-1": 89, "symmetry": "Eg", "relative_intensity": null, "raman_active": true, "kinetic_energy": "Ba 88%"}, {"frequency_cm-1": 99, "symmetry": "B1g", "relative_intensity": null, "raman_active": true, "kinetic_energy": "Cu 100%", "motion": "stretches Cu–Te"}, {"frequency_cm-1": 114, "symmetry": "Eu (⊥ c)", "relative_intensity": 44, "raman_active": false, "kinetic_energy": "Te 52%, Cu 42%", "motion": "stretches Cu–Te"}, {"frequency_cm-1": 115, "symmetry": "A1g", "relative_intensity": null, "raman_active": true, "kinetic_energy": "Ba 59%, Te 41%"}, {"frequency_cm-1": 125, "symmetry": "A2u (∥ c)", "relative_intensity": 11, "raman_active": false, "kinetic_energy": "Cu 67%, Te 31%", "motion": "stretches Cu–Te"}, {"frequency_cm-1": 135, "symmetry": "Eg", "relative_intensity": null, "raman_active": true, "kinetic_energy": "Te 62%, Cu 31%", "motion": "stretches Cu–Te"}, {"frequency_cm-1": 140, "symmetry": "A1g", "relative_intensity": null, "raman_active": true, "kinetic_energy": "Te 59%, Ba 41%"}, {"frequency_cm-1": 198, "symmetry": "Eu (⊥ c)", "relative_intensity": 89, "raman_active": false, "kinetic_energy": "F 88%", "motion": "stretches Ba–F"}, {"frequency_cm-1": 200, "symmetry": "B1g", "relative_intensity": null, "raman_active": true, "kinetic_energy": "F 100%", "motion": "stretches Ba–F"}, {"frequency_cm-1": 239, "symmetry": "Eg", "relative_intensity": null, "raman_active": true, "kinetic_energy": "F 98%", "motion": "stretches Ba–F"}, {"frequency_cm-1": 249, "symmetry": "A2u (∥ c)", "relative_intensity": 100, "raman_active": false, "kinetic_energy": "F 90%", "motion": "stretches Ba–F"}]}}, "structure": {"origin_choice": 2, "cell": {"a": 4.422, "c": 9.415}, "sites": [["Ba", "2c", 0.25, 0.25, 0.3433], ["Cu", "2a", 0.75, 0.25, 0], ["Te", "2c", 0.25, 0.25, 0.8401], ["F", "2b", 0.75, 0.25, 0.5]], "relaxed_in": "r²SCAN", "starting_structure": "a calculated one from the Materials Project"}, "ground_state": {"method": "r²SCAN", "program": "dft", "energy_above_hull_meV_per_atom": 0, "magnetic_order": "none"}, "notes_on_the_results": {"notes": ["The second strongest line, at 198 cm⁻¹, is 89% as strong as the strongest, so a small error could make them change places. No line or strength counts as a value, since the structure is unstable.", "The Born charges, as means over directions and each element's atoms, are 3.03 for Ba, 0.86 for Cu, −2.04 for Te and −1.84 for F.", "An imaginary frequency means that in r²SCAN the crystal would distort along that vibration. Moving the atoms along the vibration at 26i cm⁻¹ would lower the space group to C2/m or P2_1/m, or further, depending on how its components are combined."]}, "run_times": {"this_property": ["r²SCAN DFPT Γ-point phonons, permittivity and Born charges with their ground state (8 atoms, 128 k-points, 128-point k-mesh for the density and further k-points of its own for the field's response): 55 s on 16 vCPUs (AMD EPYC)."]}}